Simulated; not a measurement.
{"formula": "TiNb2Ir3", "space_group": "Cmmm", "property": "electric field gradients and quadrupole couplings", "method": {"name": "r²SCAN", "program": "dft", "known_error": "These runs use's own PAW data, which differ from the ground state's."}, "notes": ["The gradients are for atoms at rest. Vzz is the tensor's principal value of largest size. A coupling is the size of eQVzz/h, for the isotope's tabulated quadrupole moment Q (Stone, IAEA, INDC(NDS)-0833, 2021). A site's number counts its element's sites in the structure's order.", "Spin–orbit coupling is left out, which can move the gradients at and beside Ir. In our tests it moved some heavy elements' by next to nothing, and Bi's in Bi₂Se₃ by over half."], "caution": "Some of these results are doubtful; see the notes after them.", "values": {"sites": {"Ti": {"Vzz_1e21_V_per_m2": 0.48, "asymmetry": 0.58, "isotope": "49Ti", "quadrupole_coupling_size_MHz": 2.85, "highest_NQR_line_MHz": 0.589}, "Nb1": {"Vzz_1e21_V_per_m2": -0.8, "asymmetry": 0.43, "isotope": "93Nb", "quadrupole_coupling_size_MHz": 6.19, "highest_NQR_line_MHz": 1.02}, "Nb2": {"Vzz_1e21_V_per_m2": 0.79, "asymmetry": 0.96, "isotope": "93Nb", "quadrupole_coupling_size_MHz": 6.12, "highest_NQR_line_MHz": 0.939}, "Nb3": {"Vzz_1e21_V_per_m2": -0.93, "asymmetry": 0.29, "isotope": "93Nb", "quadrupole_coupling_size_MHz": 7.22, "highest_NQR_line_MHz": 1.19}, "Ir1": {"Vzz_1e21_V_per_m2": 4.96, "asymmetry": 0.46, "Vzz_axis": "along c", "isotope": "191Ir", "quadrupole_coupling_size_MHz": 97.9, "highest_NQR_line_MHz": 50.7}, "Ir2": {"Vzz_1e21_V_per_m2": 5.34, "asymmetry": 0.15, "Vzz_axis": "along c", "isotope": "191Ir", "quadrupole_coupling_size_MHz": 105, "highest_NQR_line_MHz": 52.9}}}, "structure": {"cell": {"a": 4.092, "b": 12.277, "c": 7.437}, "sites": [["Ti", "4i", 0, 0.331, 0], ["Nb", "2a", 0, 0, 0], ["Nb", "2d", 0, 0, 0.5], ["Nb", "4j", 0, 0.3337, 0.5], ["Ir", "4l", 0, 0.5, 0.2371], ["Ir", "8n", 0, 0.1673, 0.2348]], "relaxed_in": "r²SCAN", "starting_structure": "a calculated one from the Alexandria database"}, "ground_state": {"method": "r²SCAN", "program": "dft", "energy_above_hull_meV_per_atom": null, "magnetic_order": "none"}, "notes_on_the_results": {"notes": ["At Ir1, a coarser mesh of k-points changes the gradient by 17%.", "At Ir2, a coarser mesh of k-points changes the gradient by 14%.", "By Löwdin's projections in the DFT code, Ir1's d orbitals hold 7.93 electrons, and dxy + dx²−y² − (dxz + dyz)/2 − dz² is −0.03, with z along the axis of Vzz; Ir2's d orbitals hold 7.94 electrons, and dxy + dx²−y² − (dxz + dyz)/2 − dz² is −0.04, with z along the axis of Vzz. These counts move charge from anions to cations, so they compare only between sites with like neighbours, and to about 0.03 electron. A positive imbalance makes Vzz more positive, but uneven p orbitals, which aren't counted, often outweigh it.", "The gradient at Ir1 and Ir2 is less sure than the known error says.", "At Ti, Nb1, Nb2 and Nb3, a coarser mesh of k-points may change the gradient by up to a quarter, or by 0.04 × 10²¹ V/m² where it is small.", "Where the asymmetry is near 1, Vzz's sign and axis say little.", "The remaining notes are on the crystal's structure and ground state.", "We don't give the energy above the hull, which is in doubt."]}, "run_times": {"this_property": ["r²SCAN single point with electric field gradients (12 atoms, 1,120 k-points): 2.3 min on 4 vCPUs (Intel Xeon).", "r²SCAN single point with electric field gradients on a coarser k-mesh as a check (12 atoms, 480 k-points): 30 s on 4 vCPUs (Intel Xeon).", "r²SCAN single point (12 atoms, 480 k-points): 39 s on 4 vCPUs (AMD EPYC).", "Together these used 14 vCPU-minutes."]}}